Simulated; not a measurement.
{"step": "SiF2N(CH3)2* → SiFN(CH3)2* + F*", "face": "tetragonal MoSi₂(110)", "about": "Part of a network of reactions for the thermal atomic layer deposition of MoSi2 on itself. The slab was cut from the crystal at rev-vdW-DF2's lattice (a = 3.215, c = 7.867 Å), and is 6.8 Å thick, with its lowest 50% of atoms held and Mo and Si outermost. In rev-vdW-DF2 its surface energy is 8% above that of the lowest face that was tried, (112), at chemical potentials midway between those of the film's equilibria with its two neighbouring solids. In rev-vdW-DF2's tests of this slab with Cl, CO and an adatom, a finer k-mesh than the energies' moved an energy of adsorption by up to 0.005 eV (0.2%), a wider cell (where the site was the same) by 0.007 eV (0.3%), and more held layers by 0.04 eV (2.1%), where the percentages are of those energies' mean size. The film is taken to be this form of the crystal, though it may grow in another, or be amorphous.", "method": "Plane-wave PAW DFT in our DFT code. rev-vdW-DF2 made the structures and vibrations, from starts that learned potentials proposed, and r²SCAN+rVV10, optB88-vdW and RPBE are single points on those structures. optB88-vdW is close kin to rev-vdW-DF2, so their agreement shows little, and RPBE has no dispersion, so it binds large fragments too weakly. A star marks what is adsorbed. Each fragment is alone in its cell on a clean face, where a film that grows is crowded and rough. Energies are electronic, with no zero-point energy unless they say so. The slab is Mo28Si56, with its lowest 42 atoms held, in a cell of 1.25 nm² by 25 Å, with a dipole correction. Its k-mesh is 2×2 shifted for structures and 3×3 for energies, which are extrapolated from a Gaussian smearing of 0.2 eV. Each energy had a search for lower electronic states. rev-vdW-DF2's also tested for a magnet, and the other methods have spin only where it found one. Wavenumbers are with the slab held still, so by the reduced mass the stretch of a bond to one of its atoms is too low, by up to about half where that atom is much the lighter. Reactants and products are each at their lowest found, and apart, from runs that aren't among those timed here. Atoms count as bonded within 1.22 times the sum of their covalent radii plus 0.1 Å, and hollows of different stacking aren't told apart.", "search": "The learned potential PET-MAD began 18 scans and 40 guesses with the bonds half made, and refined the lowest, which it also tried at 24 other places. Another learned potential climbed from 32 copies of the lowest tops. DFT tried 3 of the lowest paths, and a lower one may exist. Moves between sites and conformers are taken to be faster than the step. One calculator jumped between all these structures, which is the likely cause of any warning on its trajectory's energy.", "known_errors": ["Against 15 barriers of small molecules on Ru, Rh, Ir and NiAl, derived from measurements (three are those of functionals that match molecular beams, one of them RPBE), the mean absolute error was 0.41 eV (46% of the mean size) in rev-vdW-DF2, 0.50 (55%) in r²SCAN+rVV10, 0.35 (39%) in optB88-vdW and 0.16 (18%) in RPBE. On average rev-vdW-DF2 put the 7 from the gas 0.56 eV (77%) too low, the 5 splittings on the surface 0.29 eV (31%) too low and the 3 recombinations 0.28 eV (22%) too high. In rev-vdW-DF2, 29 differences between them of over 0.2 eV (0.87 on average) were 58% off, and 86% had the right sign. So rev-vdW-DF2 missed our pass mark (0.2 eV and 25%, with differences under 50% off and 85% right in sign). RPBE met it. Trends between faces are barely tested. No measured case had a halogen, a precursor or a large ligand, or was on Mo or a silicide.", "A random 162 steps were searched again on PET-MAD alone, about three times as hard and from another seed. In rev-vdW-DF2 its top was over 0.1 eV lower (about 14% of a typical barrier) in 24, and that much higher in 11. Only 10 of the lower ones were converged saddles that lead to the products, and those were at most 0.5 eV lower.", "As a test of the program alone, VASP made r²SCAN+rVV10 single points on the same structures for 1099 steps of smaller fragments without spin. Its barriers differed from our DFT code's by a mean 0.004 eV (0.6% of their mean size), and by at most 0.03."], "outcome": "The top is a saddle that was converged on DFT's forces, with a negative curvature along its mode. DFT relaxations from its two sides gave the structures before and after it. Those could stop at 0.05 eV/Å, so either may be a shelf and no true minimum.", "top_above_the_reactants_eV": {"r²SCAN+rVV10": 1.24, "optB88-vdW": 1.1, "RPBE": 0.94}, "reaction_energy_eV": {"rev-vdW-DF2": 0.63, "r²SCAN+rVV10": 0.67, "optB88-vdW": 0.66, "RPBE": 0.62, "range": "0.05 eV, 8% of their mean size (0.04 eV without RPBE)", "signs": "agree"}, "rates": {"about": "By transition-state theory, at kT/h over the highest in free energy of the top and the two sides, with no tunnelling, diffusion or count of equivalent paths. Where two fragments meet, a constant is per site, and is to be multiplied by both coverages. The adsorbate's atoms vibrate harmonically on a rigid slab, with imaginary modes and those under 50 cm⁻¹ raised to that, which understates the entropy of what is loosely bound.", "°C": [200, 300, 400], "forward": {"rev-vdW-DF2_zero_point_change_to_the_top_eV": -0.05, "rev-vdW-DF2_prefactor_over_the_top_at_300_°C_per_s": "5.7e+13", "log10_rate_constant_per_s": {"rev-vdW-DF2": [2.1, 4.2, 5.7], "r²SCAN+rVV10": [1.0, 3.3, 4.9], "optB88-vdW": [2.5, 4.5, 5.9], "RPBE": [4.2, 6.0, 7.2], "range": [3.2, 2.7, 2.3], "range_without_RPBE": [1.5, 1.2, 1.0]}}, "backward": {"rev-vdW-DF2_zero_point_change_to_the_top_eV": -0.04, "rev-vdW-DF2_prefactor_over_the_top_at_300_°C_per_s": "4.9e+13", "log10_rate_constant_per_s": {"rev-vdW-DF2": [8.7, 9.6, 10.3], "r²SCAN+rVV10": [8.0, 9.0, 9.8], "optB88-vdW": [9.3, 10.1, 10.7], "RPBE": [10.6, 11.2, 11.6], "range": [2.6, 2.2, 1.8], "range_without_RPBE": [1.3, 1.1, 0.9]}}}, "in_rev-vdW-DF2": {"apart": {"SiF2N(CH3)2*": "N to 1 Si; Si to 1 Mo and 1 Si", "SiFN(CH3)2*": "N to 1 Mo; Si to 2 Mo and 2 Si", "F*": "F to 1 Mo"}, "along_the_path": {"before": {"parting_Si10–F12_Å": 1.63, "bonded": "N to 1 Si; Si to 1 Mo"}, "top": {"eV_against_the_top_on_the_structures_mesh": 0.0, "parting_Si10–F12_Å": 2.31, "bonded": "Si to 1 Mo and 1 Si; F to 1 Mo"}, "after": {"eV_against_the_top_on_the_structures_mesh": -0.29, "parting_Si10–F12_Å": 3.74, "bonded": "Si to 1 Mo; F to 1 Mo"}}, "at_the_top": {"bonds_to_the_slab_Å": {"Si10–Mo(s)": [2.49], "Si10–Si(s)": [2.92], "F12–Mo(s)": [2.13]}, "own_bonds_Å": {"C1–N5": 1.45, "N5–C6": 1.46, "N5–Si10": 1.71, "Si10–F11": 1.63}, "bader_charge_e": -0.6, "bader_charges_e": {"C1": 0.35, "N5": -1.44, "C6": 0.35, "Si10": 1.72, "F11": -0.87, "F12": -0.75}, "work_function_eV": {"clean": 4.45, "with_it": 4.41}, "d_band_centre_of_the_bonded_atoms_when_clean_eV": -0.11, "largest_move_of_a_slab_atom_Å": 0.23, "wavenumbers_cm-1": "161i 38 59 73 91 116 129 168 197 208 229 249 289 338 372 422 673 795 972 1051 1077 1122 1165 1268 1386 1409 1418 1436 1438 1460 2809 2902 2929 2949 2986 3053", "structure_Å": "C1 0.00 0.00 3.34; H2 -0.86 -0.62 2.99; H3 0.12 0.84 2.64; H4 -0.27 0.42 4.32; N5 1.22 -0.77 3.45; C6 1.21 -1.73 4.55; H7 2.15 -2.28 4.59; H8 1.06 -1.20 5.51; H9 0.39 -2.45 4.42; Si10 2.40 -0.82 2.21; F11 3.72 -1.40 2.97; F12 1.94 -3.07 1.89; Si(s) 3.52 -2.08 -0.17; Mo(s) 2.53 0.25 -0.03; Mo(s) 1.71 -4.03 0.00"}}, "run_times": ["a search for a fragment's poses with the learned potential PET-MAD (96 atoms): 810 s on 16 vCPUs (Intel Xeon).", "a search for a step's saddles with the learned potential PET-MAD (96 atoms): 958 s on 16 vCPUs (Intel Xeon).", "rev-vdW-DF2 search for a saddle and its ends in our DFT code, with the learned potential PET-MAD choosing the steps (96 atoms): 3,223 s on 16 vCPUs (AMD EPYC).", "rev-vdW-DF2 relaxation of a slab in our DFT code (84 atoms): 23 s on 16 vCPUs (AMD EPYC).", "rev-vdW-DF2 single point on a slab in our DFT code, with a search for lower electronic states, 3 runs (84 to 96 atoms): 23 to 501 s each on 16 vCPUs (AMD EPYC, Intel Xeon).", "r²SCAN+rVV10 single point on a slab in our DFT code, with a search for lower electronic states, 2 runs (84 to 96 atoms): 89 to 386 s each on 16 vCPUs (AMD EPYC, Intel Xeon).", "optB88-vdW single point on a slab in our DFT code, with a search for lower electronic states, 2 runs (84 to 96 atoms): 34 to 124 s each on 16 vCPUs (AMD EPYC, Intel Xeon).", "RPBE single point on a slab in our DFT code, with a search for lower electronic states, 2 runs (84 to 96 atoms): 37 to 77 s each on 16 vCPUs (AMD EPYC, Intel Xeon).", "searches for saddles and their ends with a learned potential, and not DFT (96 atoms): 24 s on one shared H100.", "rev-vdW-DF2 force constants of an adsorbate by finite differences in our DFT code, 2 runs (96 atoms): 983 to 1,472 s each on 16 vCPUs (Intel Xeon)."]}